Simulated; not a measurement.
{"formula": "Cs2LaGdS4", "space_group": "P-3m1", "property": "orbital make-up of the electronic states", "method": {"name": "r²SCAN+rVV10, with Löwdin's projections of the states", "program": "our DFT code", "known_error": "In our tests on 61 crystals, our DFT code and VASP agreed within 0.05 eV on a centre and 1 point on a share nine times in ten, but another choice of orbitals often changes a share by 10 to 60% of itself, and typically moves a centre by 0.1 eV, or by 0.3 for an early metal's d and 0.7 for a metal's p."}, "notes": ["Our DFT code projects the states on free atoms' orbitals, made orthogonal by Löwdin's method, and our own script averages over energy, so counts and shares are approximate.", "A shell's centre is the mean energy of the middle 80% of its filled states, over all its element's atoms, and its marks are the means around their 10% and 90% points. Its count includes its share of the bonds, so a formally empty shell has one too.", "r²SCAN puts Gd's filled 4f states about 3 eV too high, and its empty ones too low.", "Energies are from the valence-band top, and states are counted down to −12 eV, or −17 for Cs 5p, La 5d, Gd 5d and S 3p. A shell may have gaps between its marks, so its centre is a mean and needn't be a level. Weight in a distant band can pull a mark far out, and the centre too.", "The shares of the highest filled and the lowest empty state are means over any states that are degenerate with them. Those within 0.3 eV can differ, since a flatter band nearby can outweigh that state.", "The rest of the states lies in shells that aren't named, such as most elements' outer s, or in no orbital, as between the atoms. Most metals' empty p shells aren't projected on, so their neighbours' counts and shares take in part of that weight.", "The empty d shell of Cs isn't projected on, so the other atoms' shares take in part of that weight.", "The d shells of La and Gd are wide enough to take in part of the neighbours' states, so their weight in the filled states can be too high.", "The f shell of La is empty in the free atom, so its count is mixed in from other states, and its weight in the filled states depends much on the projection.", "These states are calculated without spin–orbit coupling, which would split Cs 5p and Gd 4f.", "The remaining notes are on the crystal's structure and ground state.", "The gap in r²SCAN+rVV10 is typically 20 to 30% too narrow, by our tests.", "r²SCAN+rVV10 can choose the wrong magnetic order, or give one to a crystal that really has none."], "values": {"filled_shells": {"Cs 5p": {"electrons_per_atom": 6.0, "centre_eV": -7.7, "lower_mark_eV": -8.2, "upper_mark_eV": -7.4}, "La 5d": {"electrons_per_atom": 1.7, "centre_eV": null, "lower_mark_eV": null, "upper_mark_eV": -0.8}, "La 4f": {"electrons_per_atom": 0.2, "centre_eV": -0.64, "lower_mark_eV": -3.8, "upper_mark_eV": -0.3}, "Gd 5d": {"electrons_per_atom": 1.7, "centre_eV": null, "lower_mark_eV": null, "upper_mark_eV": -0.8}, "Gd 4f": {"electrons_per_atom": 7.1, "centre_eV": -3.79, "lower_mark_eV": -3.8, "upper_mark_eV": -3.8}, "S 3p": {"electrons_per_atom": 4.9, "centre_eV": -1.09, "lower_mark_eV": -2.0, "upper_mark_eV": -0.3}}, "shares_within_0.3_eV_of_the_valence_band_top_percent": {"S 3p": 91, "Gd 4f": 2, "La 4f": 2, "Gd 5d": 1, "La 5d": 1, "the rest": 4}, "shares_within_0.3_eV_of_the_conduction_band_bottom_percent": {"La 5d": 42, "Gd 5d": 21, "S 3p": 6, "Gd 4f": 3, "La 4f": 1, "the rest": 27}, "shares_of_the_highest_filled_state_percent": {"S 3p": 94, "Gd 4f": 4, "the rest": 2}, "shares_of_the_lowest_empty_state_percent": {"La 5d": 39, "Gd 5d": 26, "S 3p": 5, "the rest": 30}}, "structure": {"cell": {"a": 4.204, "c": 16.055}, "sites": [["Cs", "2d", "1/3", "2/3", 0.254], ["La", "1a", 0, 0, 0], ["Gd", "1b", 0, 0, 0.5], ["S", "2d", "1/3", "2/3", 0.5896], ["S", "2d", "1/3", "2/3", 0.9022]], "relaxed_in": "r²SCAN+rVV10", "starting_structure": "a calculated one from the Open Quantum Materials Database"}, "ground_state": {"method": "r²SCAN+rVV10", "program": "our DFT code", "energy_above_hull_meV_per_atom": 9, "magnetic_order": "antiferromagnetic"}, "notes_on_the_results": {"notes": ["Part of La 5d lies far down, among the s bands, which pull its lower mark down to −10.8 eV, and can pull its centre too, which comes out at −2.52 eV, so neither is given as a value.", "Part of Gd 5d lies far down, among the s bands, which pull its lower mark down to −10.9 eV, and can pull its centre too, which comes out at −2.58 eV, so neither is given as a value.", "The highest energy at which Cs 5p holds most of the states is −7.31 eV, and the next band begins 3.45 eV above that."]}, "run_times": {"this_property": ["Our DFT code, r²SCAN+rVV10 single point with density of states (16 atoms, 144 k-points, 1,352-point k-mesh for the density of states, spin-polarised): 2.8 min on 16 vCPUs (Intel Xeon)."]}}